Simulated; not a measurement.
{"formula": "Rb2PbS2", "space_group": "P2_1/c", "property": "spin–orbit splittings at the band edges", "method": {"name": "r²SCAN with spin–orbit coupling", "program": "dft", "known_error": "In our tests on 11 semiconductors with no atom heavier than tellurium, r²SCAN's split-off energies were typically 5% under the measured ones (in Carrier and Wei, arXiv:cond-mat/0403409), while its gaps are usually too narrow, and its spin splittings have had only one test against measurement (Sakano et al., arXiv:1205.3005)."}, "notes": ["The bands, and so the gap, were made self-consistent with spin–orbit coupling, with no atom moved.", "The crystal has an inversion, which with time reversal keeps every level twofold, so no band's spins are split.", "The remaining notes are on the crystal's structure and ground state.", "Without spin–orbit coupling, the gap in r²SCAN+rVV10 of a compound of Pb, Bi or Po can be far wider than the real one, as it is in PbTe and Bi₂Te₃.", "With spin–orbit coupling a gap in r²SCAN+rVV10 is usually too narrow, so it needn't be nearer the real one than the gap without."], "structure": {"cell": {"a": 10.65, "b": 8.289, "c": 8.124, "beta": 105.72}, "sites": [["Rb", "4e", 0.0343, 0.2335, 0.0164], ["Rb", "4e", 0.3157, 0.6482, -0.0036], ["Pb", "4e", 0.357, 0.146, 0.9294], ["S", "4e", 0.1488, 0.5346, 0.2799], ["S", "4e", 0.46, 0.5327, 0.7063]], "relaxed_in": "r²SCAN+rVV10", "starting_structure": "a calculated one from the Open Quantum Materials Database"}, "values": {"r²SCAN_gap_without_the_coupling_eV": 1.89, "r²SCAN_gap_with_the_coupling_eV": 1.72, "valence_top_at": "Γ", "conduction_bottom_at": "Γ", "valence_spin_splitting_meV": 0, "valence_spin_splitting_coefficient_α_eV_Å": 0, "conduction_spin_splitting_meV": 0, "conduction_spin_splitting_coefficient_α_eV_Å": 0}, "ground_state": {"method": "r²SCAN+rVV10", "program": "dft", "energy_above_hull_meV_per_atom": 10, "magnetic_order": "none"}, "notes_on_the_results": {"notes": ["Without the coupling, neither edge is a threefold level that lies clear of the other bands, so no split-off energy is given."]}, "run_times": {"this_property": ["r²SCAN single point (20 atoms, 18 k-points): 8 s on 4 vCPUs (AMD EPYC).", "r²SCAN single point (20 atoms, 60 k-points): 10 s on 16 vCPUs (AMD EPYC).", "r²SCAN single point with band energies (20 atoms, 18 k-points, bands at 50 k-points): 13 s on 16 vCPUs (AMD EPYC).", "r²SCAN single point with band energies (20 atoms, 18 k-points, bands at 5 k-points): 23 s on 4 vCPUs (Intel Xeon).", "r²SCAN+SOC single point with band energies (20 atoms, 18 k-points, with a search for the band edges over many further k-points): 21 s on 16 vCPUs (AMD EPYC).", "Together these used 14 vCPU-minutes."]}}